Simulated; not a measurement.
{"formula": "Ag4Bi2O5", "space_group": "Pnna", "property": "band gap", "method": {"name": "HSE06, without phonons or spin–orbit coupling, but for the values that name the coupling", "program": "dft", "known_error": "In our tests on 80 compounds of Cu or Ag, HSE06 missed the measured gap by 0.35 eV on average, and was usually too narrow."}, "notes": ["HSE06's band edges were sought on its k-mesh, at points where the ground state's bands lie at or near their edges, and where its own levels pointed to a narrower gap. So a place that symmetry doesn't fix is usually taken from those bands, and is only rough.", "The change that spin–orbit coupling makes to the gap is from HSE06 made self-consistent with it.", "Coordinates of k are in the reciprocal axes of the conventional cell."], "values": {"band_gap_eV": 2.84, "gap_type": "indirect", "valence_top_at": "zone-boundary point k = (0, 0.5, 0.5)", "conduction_bottom_at": "near k = (0.5, 0.36, 0.5)", "least_direct_gap_eV": 2.91, "least_direct_gap_at": "near k = (0.22, 0.4, 0.5)", "band_gap_with_spin_orbit_eV": 2.75, "gap_type_with_spin_orbit": "indirect, but nearly direct", "least_direct_gap_with_spin_orbit_eV": 2.77}, "structure": {"cell": {"a": 14.286, "b": 5.837, "c": 8.73}, "sites": [["Ag", "4c", 0.25, 0, 0.063], ["Ag", "4d", 0.748, 0.25, 0.25], ["Ag", "8e", 0.0794, 0.5111, 0.6427], ["Bi", "8e", 0.1115, 0.5039, 0.0845], ["O", "4c", 0.25, 0, 0.5631], ["O", "8e", 0.0443, 0.0537, 0.6271], ["O", "8e", 0.115, 0.636, 0.4186]], "relaxed_in": "r²SCAN", "starting_structure": "a measured one from the Crystallography Open Database"}, "ground_state": {"method": "r²SCAN", "program": "dft", "energy_above_hull_meV_per_atom": 6, "band_gap_eV": 2.03, "band_gap_with_spin_orbit_eV": 1.94, "magnetic_order": "none"}, "notes_on_the_results": {"notes": ["At their nearest, the two edges' k-points lie 0.27 Å⁻¹ apart."]}, "run_times": {"this_property": ["HSE06 single point with band energies, 2 runs (44 atoms, bands at 3 k-points): 4.5 min (6 k-points) and 1.7 h (18 k-points) on 32 vCPUs.", "HSE06+SOC single point with band energies (44 atoms, 6 k-points, bands at 3 k-points): 26 min on 32 vCPUs (Intel Xeon).", "Together these used 70 vCPU-hours."]}}